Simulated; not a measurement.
{"formula": "SnIrS3", "space_group": "P2_1/m", "property": "Mössbauer parameters", "of": {"nucleus": "119Sn"}, "method": {"name": "r²SCAN+rVV10", "program": "dft", "known_error": "In our tests its isomer shifts missed 27 measured ones by 0.12 mm/s on average, and its splittings were typically a quarter off, and too large for tin(II)."}, "notes": ["The parameters are for atoms at rest. Velocities are for the γ ray of 23.87 keV. The splitting has the sign of eQVzz, for the excited level's tabulated quadrupole moment Q of −132 mb (Stone, IAEA, INDC(NDS)-0833, 2021).", "The isomer shift is against CaSnO₃ or SnO₂, from the density at the nucleus by a straight line that is fitted to the measured shifts of 27 sites. How well it ranks similar crystals hasn't been tested.", "Spin–orbit coupling is left out, which can move the gradients at and beside Sn and Ir. In our tests it moved some heavy elements' by next to nothing, and Bi's in Bi₂Se₃ by over half."], "structure": {"cell": {"a": 6.396, "b": 3.649, "c": 8.635, "beta": 91.84}, "sites": [["Sn", "2e", 0.0813, 0.25, 0.2036], ["Ir", "2e", 0.4193, 0.25, 0.8257], ["S", "2e", 0.1149, 0.25, 0.6598], ["S", "2e", 0.4474, 0.25, 0.3202], ["S", "2e", 0.6986, 0.25, 0.0176]], "relaxed_in": "r²SCAN+rVV10", "starting_structure": "a calculated one from the Alexandria database"}, "values": {"sites": {"Sn": {"isomer_shift_mm_per_s": 2.64, "quadrupole_splitting_mm_per_s": 0.38, "Vzz_1e21_V_per_m2": -4.43, "asymmetry": 0.4, "Vzz_axis": "at 38° to its shortest bond (to S)"}}}, "ground_state": {"method": "r²SCAN+rVV10", "program": "dft", "energy_above_hull_meV_per_atom": 120, "magnetic_order": "none"}, "notes_on_the_results": {"notes": ["By Löwdin's projections, Sn's valence shell holds 1.58 s and 1.88 p electrons, of which the p orbital along the axis of Vzz holds 0.63 electrons, and the two across it 0.62 each on average. These counts move charge from anions to cations, so they compare only between sites with like neighbours, and to about 0.03 electron. In our tests an imbalance of under 0.2 electron followed the gradient poorly. In a few test crystals an s electron was worth about +3.6 mm/s of shift, and a p electron −0.4."]}, "run_times": {"this_property": ["r²SCAN+rVV10 single point with electric field gradients, 2 runs (10 atoms): 13 s (900 k-points) and 33 s (2,016 k-points) on 16 vCPUs (AMD EPYC).", "r²SCAN+rVV10 single point (10 atoms, 432 k-points): 15 s on 16 vCPUs (AMD EPYC).", "Together these used 16 vCPU-minutes."]}}